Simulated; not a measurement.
{"formula": "NaAgPbCl4", "space_group": "Imma", "property": "spin–orbit splittings at the band edges", "method": {"name": "r²SCAN with spin–orbit coupling", "program": "dft", "known_error": "In our tests on 11 semiconductors with no atom heavier than tellurium, r²SCAN's split-off energies were typically 5% under the measured ones (in Carrier and Wei, arXiv:cond-mat/0403409), while its gaps are usually too narrow, and its spin splittings have had only one test against measurement (Sakano et al., arXiv:1205.3005)."}, "notes": ["The bands, and so the gap, were made self-consistent with spin–orbit coupling, with no atom moved.", "The crystal has an inversion, which with time reversal keeps every level twofold, so no band's spins are split.", "Coordinates of k are in the reciprocal axes of the conventional cell.", "The remaining notes are on the crystal's structure and ground state.", "r²SCAN+rVV10 puts Cu's and Ag's filled d levels too high, so such a compound's gap is typically 1 to 2 eV too narrow, and can close.", "With spin–orbit coupling a gap in r²SCAN+rVV10 is usually too narrow, so it needn't be nearer the real one than the gap without."], "values": {"r²SCAN_gap_without_the_coupling_eV": 3.51, "r²SCAN_gap_with_the_coupling_eV": 3.05, "valence_top_at": "near k = (0, 0.17, 1)", "conduction_bottom_at": "zone-boundary point k = (0.5, 0, 0.5)", "valence_spin_splitting_meV": 0, "valence_spin_splitting_coefficient_α_eV_Å": 0, "conduction_spin_splitting_meV": 0, "conduction_spin_splitting_coefficient_α_eV_Å": 0}, "structure": {"cell": {"a": 7.91, "b": 8.494, "c": 11.267}, "sites": [["Na", "4c", 0.25, 0.25, 0.25], ["Ag", "4e", 0, 0.25, 0.6575], ["Pb", "4a", 0, 0, 0], ["Cl", "8h", 0, 0.023, 0.2535], ["Cl", "8i", 0.2491, 0.25, 0.0009]], "relaxed_in": "r²SCAN+rVV10", "starting_structure": "a calculated one from the Alexandria database"}, "ground_state": {"method": "r²SCAN+rVV10", "program": "dft", "energy_above_hull_meV_per_atom": 62, "magnetic_order": "none"}, "notes_on_the_results": {"notes": ["Without the coupling, neither edge is a threefold level that lies clear of the other bands, so no split-off energy is given."]}, "run_times": {"this_property": ["r²SCAN single point, 2 runs (14 atoms): 6 s (3×3×3 k-mesh) and 12 s (5×5×5 k-mesh) on 4 vCPUs (AMD EPYC).", "r²SCAN single point with band energies (14 atoms, 3×3×3 k-mesh, bands at 55 k-points): 5 s on 16 vCPUs (AMD EPYC).", "r²SCAN single point with band energies, 2 runs (14 atoms, 3×3×3 k-mesh): 8 s (bands at 10 k-points) and 12 s (bands at 33 k-points) on 4 vCPUs (AMD EPYC).", "r²SCAN+SOC single point with band energies (14 atoms, 3×3×3 k-mesh, with a search for the band edges over many further k-points): 9 s on 16 vCPUs (Intel Xeon).", "Together these used 6.3 vCPU-minutes."]}}